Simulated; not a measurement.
{"step": "Al(CH3)2Cl2* + Ti(CH3)Cl2* → Ti(CH3)2Cl2* + Al(CH3)Cl2*", "face": "Al₃Ti(110)", "about": "Part of a network of reactions for the thermal atomic layer deposition of Al3Ti on itself. The slab was cut from the crystal at rev-vdW-DF2's lattice (a = 3.833, c = 8.610 Å), and is 8.1 Å thick, with its lowest 57% of atoms held and Al outermost. In rev-vdW-DF2 it had the lowest surface energy of 23 endings of 9 low-index faces that aren't polar, each in its smallest cell, at chemical potentials midway between those of the film's equilibria with its two neighbouring solids. In rev-vdW-DF2's tests of this slab with Cl, CO and an adatom, a finer k-mesh than the energies' moved an energy of adsorption by up to 0.03 eV (1.9%), a wider cell (where the site was the same) by 0.007 eV (0.5%), and more held layers by 0.07 eV (4.5%), where the percentages are of those energies' mean size.", "method": "Plane-wave PAW DFT in our DFT code. rev-vdW-DF2 made the structures and vibrations, from starts that learned potentials proposed, and r²SCAN+rVV10, optB88-vdW and RPBE are single points on those structures. optB88-vdW is close kin to rev-vdW-DF2, so their agreement shows little, and RPBE has no dispersion, so it binds large fragments too weakly. A star marks what is adsorbed. Each fragment is alone in its cell on a clean face, where a film that grows is crowded and rough. Energies are electronic, with no zero-point energy unless they say so. The slab is Al66Ti18, with its lowest 48 atoms held, in a cell of 1.40 nm² by 27.5 Å, with a dipole correction. Its k-mesh is 2×2 shifted for structures and 3×3 shifted for energies, which are extrapolated from a Gaussian smearing of 0.2 eV. Each energy had a search for lower electronic states. rev-vdW-DF2's also tested for a magnet, and the other methods have spin only where it found one. Wavenumbers are with the slab held still, so by the reduced mass the stretch of a bond to one of its atoms is too low, by up to about half where that atom is much the lighter. Reactants and products are each at their lowest found, and apart, from runs that aren't among those timed here. Atoms count as bonded within 1.22 times the sum of their covalent radii plus 0.1 Å, and hollows of different stacking aren't told apart.", "search": "The learned potential PET-MAD began 18 scans and 40 guesses with the bonds half made, and refined the lowest, which it also tried at 24 other places. Another learned potential climbed from 32 copies of the lowest tops. DFT tried 4 of the lowest paths, and a lower one may exist. Moves between sites and conformers are taken to be faster than the step. One calculator jumped between all these structures, which is the likely cause of any warning on its trajectory's energy.", "known_errors": ["Against 15 barriers of small molecules on Ru, Rh, Ir and NiAl, derived from measurements (three are those of functionals that match molecular beams, one of them RPBE), the mean absolute error was 0.41 eV (46% of the mean size) in rev-vdW-DF2, 0.50 (55%) in r²SCAN+rVV10, 0.35 (39%) in optB88-vdW and 0.16 (18%) in RPBE. On average rev-vdW-DF2 put the 7 from the gas 0.56 eV (77%) too low, the 5 splittings on the surface 0.29 eV (31%) too low and the 3 recombinations 0.28 eV (22%) too high. In rev-vdW-DF2, 29 differences between them of over 0.2 eV (0.87 on average) were 58% off, and 86% had the right sign. So rev-vdW-DF2 missed our pass mark (0.2 eV and 25%, with differences under 50% off and 85% right in sign). RPBE met it. Trends between faces are barely tested. No measured case had a halogen, a precursor or a large ligand, or was on Mo or a silicide.", "In all 26 whole reactions that were checked against tabulated enthalpies (of metal halides, carbonyls and RuO₄), all four methods put the way from the gaseous precursor to the film too far uphill, by a mean 1.6 to 1.9 eV a molecule (47% to 57% of the mean size). Their spread doesn't show this error, and how it's shared among the steps is unknown.", "A random 162 steps were searched again on PET-MAD alone, about three times as hard and from another seed. In rev-vdW-DF2 its top was over 0.1 eV lower (about 14% of a typical barrier) in 24, and that much higher in 11. Only 10 of the lower ones were converged saddles that lead to the products, and those were at most 0.5 eV lower.", "As a test of the program alone, VASP made r²SCAN+rVV10 single points on the same structures for 1099 steps of smaller fragments without spin. Its barriers differed from our DFT code's by a mean 0.004 eV (0.6% of their mean size), and by at most 0.03."], "outcome": "On the lowest proposed path DFT couldn't converge this step's saddle, so the barrier is only an estimate, which may be too high or too low. The top is no stationary point: DFT relaxed it with its reacting coordinates held where PET-MAD's path was highest, and with springs on any other bond within the adsorbate that was about to part. Its distances from the slab were held too, as a first relaxation slid away from that point or was otherwise unsound. ", "reaction_energy_eV": {"rev-vdW-DF2": -0.65, "r²SCAN+rVV10": -0.64, "optB88-vdW": -0.51, "RPBE": -0.24, "range": "0.41 eV, 80% of their mean size (0.14 eV without RPBE)", "signs": "agree"}, "in_rev-vdW-DF2": {"apart": {"Al(CH3)2Cl2*": "Cl to 1 Al (×2)", "Ti(CH3)Cl2*": "Ti to 4 Al and 1 Ti; C to 1 Al; Cl to 1 Al (×2)", "Al(CH3)Cl2*": "Al to 4 Al and 1 Ti; Cl to 1 Al (×2)", "Ti(CH3)2Cl2*": "Ti to 4 Al and 1 Ti; C to 1 Al (×2); Cl to 1 Al (×2)"}, "at_the_top": {"bonds_to_the_slab_Å": {"C6–Al(s)": [2.13], "Ti12–Ti(s)": [2.69], "Ti12–Al(s)": [2.78, 2.79, 2.93, 2.96], "C13–Al(s)": [2.12], "Cl17–Al(s)": [2.39], "Cl18–Al(s)": [2.37]}, "own_bonds_Å": {"Al1–C2": 1.94, "Al1–Cl10": 2.12, "Al1–Cl11": 2.12, "C6–Ti12": 2.33, "Ti12–C13": 2.4, "Ti12–Cl17": 2.44, "Ti12–Cl18": 2.42}, "bader_charge_e": -1.82, "bader_charges_e": {"Al1": 2.25, "C2": -0.74, "C6": -0.71, "Cl10": -0.83, "Cl11": -0.83, "Ti12": 1.18, "C13": -0.72, "Cl17": -0.76, "Cl18": -0.75}, "work_function_eV": {"clean": 4.3, "with_it": 4.1}, "d_band_centre_of_the_bonded_atoms_when_clean_eV": 1.23, "largest_move_of_a_slab_atom_Å": 0.19}}, "doubts": ["Some of these results are doubtful; see the notes after them."], "notes_on_the_results": {"doubts": ["Ti(CH3)Cl2* has a moment in r²SCAN+rVV10 that differs from rev-vdW-DF2's by over 2 μB, so that energy may include the slab's own magnetism."]}, "run_times": ["a search for a fragment's poses with the learned potential PET-MAD (95 atoms): 840 s on 16 vCPUs (Intel Xeon).", "a search for a step's saddles with the learned potential PET-MAD (102 atoms): 3,512 s on 16 vCPUs (Intel Xeon).", "rev-vdW-DF2 search for a saddle and its ends in our DFT code, with the learned potential PET-MAD choosing the steps (102 atoms): 6,683 s on 16 vCPUs (Intel Xeon).", "rev-vdW-DF2 relaxation of a slab in our DFT code (84 atoms): 22 s on 16 vCPUs (AMD EPYC).", "rev-vdW-DF2 single point on a slab in our DFT code, with a search for lower electronic states, 3 runs (84 to 102 atoms): 15 to 481 s each on 16 vCPUs (AMD EPYC, Intel Xeon).", "r²SCAN+rVV10 single point on a slab in our DFT code, with a search for lower electronic states, 2 runs (84 to 102 atoms): 85 to 415 s each on 16 vCPUs (AMD EPYC, Intel Xeon).", "optB88-vdW single point on a slab in our DFT code, with a search for lower electronic states, 2 runs (84 to 102 atoms): 29 to 68 s each on 16 vCPUs (AMD EPYC, Intel Xeon).", "RPBE single point on a slab in our DFT code, with a search for lower electronic states, 2 runs (84 to 102 atoms): 21 to 60 s each on 16 vCPUs (AMD EPYC, Intel Xeon).", "searches for saddles and their ends with a learned potential, and not DFT (102 atoms): 30 s on one shared H100.", "rev-vdW-DF2 relaxation of a held top in our DFT code, with the learned potential PET-MAD choosing the steps (102 atoms): 62 s on 16 vCPUs (Intel Xeon).", "rev-vdW-DF2 force constants of an adsorbate by finite differences in our DFT code, 3 runs (102 atoms): 455 to 726 s each on 16 vCPUs (AMD EPYC, Intel Xeon)."]}